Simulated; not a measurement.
{"formula": "Cu4Ge3SiO12", "space_group": "Pmm2", "property": "altermagnetism and spin splitting", "method": {"name": "r²SCAN+U+rVV10 (U = 3 eV on Cu)", "program": "dft", "known_error": "Its classing of a given order agreed with a second analysis for all 137 antiferromagnets in our tests, so it is as sure as the calculated order and structure."}, "notes": ["The remaining notes are on the crystal's structure and ground state.", "In our tests on ten oxides and oxychlorides of divalent Cu, the gap in r²SCAN with a U missed measured ones by 0.4 eV on average, and was from 1.0 too narrow to 0.4 too wide.", "r²SCAN+U+rVV10 can choose the wrong magnetic order, or give one to a crystal that really has none."], "structure": {"cell": {"a": 2.917, "b": 16.552, "c": 4.78}, "sites": [["Cu", "2g", 0, 0.1253, 0], ["Cu", "2g", 0, 0.3766, 0.0042], ["Ge", "1c", 0.5, 0, 0.4374], ["Ge", "2h", 0.5, 0.2513, 0.5655], ["Si", "1d", 0.5, 0.5, 0.4165], ["O", "1a", 0, 0, 0.6494], ["O", "1b", 0, 0.5, 0.5904], ["O", "2g", 0, 0.2519, 0.3532], ["O", "2h", 0.5, 0.0856, 0.2254], ["O", "2h", 0.5, 0.1651, 0.7745], ["O", "2h", 0.5, 0.3362, 0.7798], ["O", "2h", 0.5, 0.4194, 0.2236]], "relaxed_in": "r²SCAN+U+rVV10 (U = 3 eV on Cu)", "starting_structure": "a calculated one from the Materials Project"}, "values": {"is_altermagnet": false, "largest_spin_moment_within_a_sphere_μB": 0.73, "best_other_order_less_best_altermagnet_meV_per_magnetic_atom": -8.0}, "ground_state": {"method": "r²SCAN+U+rVV10", "program": "dft", "energy_above_hull_meV_per_atom": 46, "magnetic_order": "antiferromagnetic"}, "notes_on_the_results": {"notes": ["In the calculated order, spins are opposed in all of the Cu1–Cu1 pairs at 2.92 Å and in all of the Cu2–Cu2 pairs at 2.92 Å. An element's sites are numbered as they come in the structure. The real crystal's pattern can be another.", "It isn't an altermagnet, since a translation takes one spin's atoms to the other's, which makes the two spins' bands the same at every k-point. Of the orders that were searched, the best altermagnet lies 8 meV per Cu higher. That compares the best order of each sort on the structure and k-points of the search's rougher runs, and so leaves out what each gains by relaxing."]}}